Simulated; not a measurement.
{"material": "amorphous SiO₂/largely crystalline HfO₂ with an oxide layer of 50% Bi and 50% Sc, at 3.6×10¹⁴ cations/cm²", "family": "thinner and thicker dipole layers between amorphous silica and largely crystalline hafnia", "design": {"dopant": "Sc", "codopant": "Bi", "share": 50, "cations": 4}, "added_cations_1e14_per_cm2": {"Bi": 1.81, "Sc": 1.81}, "method": "Learned potentials made this structure. NEP89 quenched the two films, and PET-MAD relaxed them, and then, with every mass set to 25 u, melted the middle of the stack at 5000 K, held it at 3200 K for 4.5 ps, cooled it to 1400 K in 9 ps and then to 100 K, and relaxed it. r²SCAN at 500 eV (PAW, Γ point, dipole correction) then relaxed it for up to 12 steps, towards 0.12 eV/Å. Atoms tagged 0 stayed where the potentials put them, and those tagged 2 moved as one body. The undoped stacks' and crystalline oxides' values were calculated beforehand in the DFT code, with the same PAW files. A threshold shift is the vacuum step of a blank, which is the same stack with a layer of HfO₂, less this stack's. The blank's layer has as many cations as this one. What HSE06 adds to the blank is taken from a blank with eight. No cell was tested for whether bonds still join the silica to the hafnia.", "check_against_measurements": "At this dose the method failed its check. With La, Al and Y, mean shifts from the blank were 0.165 V off, where predicting no shift gives 0.166, though the three came out in the measured order. From the stack with no layer, which wasn't the check's zero, they were 0.05 V off. The measured values were interpolated or scaled from other doses, and the other elements and quantities are unchecked at this one. No measured shift was compared for Bi. Measured with Sc alone, in other stacks: −0.05 V for a whole film of its oxide, with fixed charge taken out (Adachi et al., ECS Transactions 11(4), 157, 2007).", "limits": "There is no silicon channel, gate metal or fixed charge, and the layer was put at the interface by hand. The potentials have no explicit long-range electrostatics. PET-MAD's energies favour large dipoles more than r²SCAN's do, so it probably exaggerates differences between layers. The slab's free faces can set its gap. The melt's height is fixed by an assumed volume for each oxide, which the added thickness mostly repeats.", "note": "This is one small glass. Its step scatters from glass to glass by 0.6 to 1.2 V, depending on the layer, so only the mean of many is a prediction. A state's shares are as the DFT code divides it among the atoms, and another division would give other shares.", "zero_of_the_shifts": "The blank only adds HfO₂ to HfO₂, which should shift nothing, yet its vacuum step lies 0.21 ± 0.05 V from that of the stack with no layer, for an unknown cause. So the zero of these shifts is unsure by about that much, and those from the blank were mostly more negative than the measured ones.", "threshold_shift_of_all_cells_V": {"mean": -0.332, "standard_error": 0.062, "cells": 126, "mean_from_the_stack_with_no_layer": -0.119}, "r2SCAN": {"vacuum_step_hafnia_less_silica_eV": -0.935, "slab_gap_eV": 4.23, "highest_filled_state_shares": {"O": 0.94, "Si": 0.0, "Hf": 0.03, "Sc": 0.01, "Bi": 0.02}, "lowest_empty_state_shares": {"O": 0.44, "Si": 0.0, "Hf": 0.13, "Sc": 0.0, "Bi": 0.43}, "threshold_shift_V": -0.446, "largest_force_left_eV_per_angstrom": 0.098, "dopants": {"Bi": {"effective_coordination_number": 3.36, "oxygen_bond_angstrom": 2.175, "share_of_its_oxygens_on_Si": 0.12, "share_of_its_oxygens_on_Hf": 1.0}, "Sc": {"effective_coordination_number": 4.77, "oxygen_bond_angstrom": 2.017, "share_of_its_oxygens_on_Si": 0.1, "share_of_its_oxygens_on_Hf": 0.9}}, "Si_O_Si_bridges": 44, "oxygens_on_one_Si": 8, "O_O_bonds": 0}, "structure_from_the_learned_potentials": {"cell_angstrom": [10.5, 10.5, 28.0], "elements": "O O Si O O O O O O O Si O O O Si Si O O Si Si O O Si Si O O Si O Si Si O Si Si Si Si Si O Si Si O Si O Si O O O O O Si O O O O O O Si O O O O O O O Si O O Si O O O O O Hf O O Hf O O O O O Hf Hf Hf O Hf O O O O Hf O O O Hf O O Hf Hf O O O O O O O Hf O O O Hf Hf Hf O O O O O O O O Hf O O O Hf Hf Hf O Hf O Hf O O Hf O O O O Hf Hf Hf O O O O O Sc Bi O O Bi Sc O", "tags": "0101110100101101000010010111110001110000000001010000111101111101111110002112122122111122222122111122112112122111211221212211211212222112112212211111111111", "positions_angstrom": [[8.918, 8.432, 8.452], [3.155, 0.183, 12.327], [9.775, 1.052, 7.218], [7.76, 10.082, 10.253], [9.765, 8.469, 10.912], [5.497, 0.651, 11.153], [4.837, 8.443, 8.05], [10.422, 3.206, 13.779], [6.283, 1.078, 8.666], [0.777, 1.049, 6.631], [5.356, 7.855, 13.273], [5.702, 6.305, 5.621], [0.88, 0.101, 11.022], [5.004, 6.695, 10.063], [7.134, 6.383, 6.494], [1.596, 10.052, 12.336], [3.78, 4.45, 5.366], [2.109, 9.531, 5.506], [1.842, 8.138, 6.347], [5.511, 2.351, 8.02], [6.419, 8.716, 14.104], [2.535, 3.349, 7.32], [4.111, 5.93, 6.017], [7.942, 3.851, 10.496], [6.579, 3.515, 7.797], [6.716, 10.392, 16.956], [0.412, 1.344, 10.099], [2.922, 5.925, 11.976], [0.409, 7.489, 11.44], [8.443, 8.616, 9.989], [4.159, 5.885, 7.641], [8.142, 3.76, 7.519], [2.794, 3.078, 8.889], [0.469, 9.322, 15.167], [1.948, 5.288, 10.874], [10.244, 3.482, 12.184], [8.94, 2.442, 6.919], [2.239, 0.499, 6.204], [9.228, 8.556, 6.861], [8.087, 7.658, 6.092], [5.133, 6.892, 8.484], [8.111, 5.044, 6.494], [3.501, 2.99, 6.056], [4.367, 2.756, 9.089], [4.866, 2.257, 6.546], [10.12, 2.181, 11.208], [2.849, 6.98, 5.698], [6.696, 4.859, 10.636], [3.508, 9.333, 8.379], [3.264, 0.193, 7.485], [6.653, 6.576, 8.036], [2.259, 8.384, 7.916], [7.452, 7.459, 10.508], [0.995, 6.51, 10.287], [1.04, 4.216, 11.649], [4.328, 10.057, 11.298], [0.204, 7.961, 6.404], [2.593, 4.498, 9.638], [7.441, 2.302, 10.627], [6.046, 6.563, 12.553], [4.868, 8.75, 11.992], [7.723, 8.162, 16.801], [8.663, 4.085, 9.03], [6.805, 0.888, 10.192], [3.552, 9.761, 9.923], [8.861, 4.239, 11.783], [6.326, 6.388, 10.978], [1.769, 2.0, 9.507], [1.344, 2.542, 18.836], [9.102, 10.183, 6.609], [2.8, 1.732, 5.273], [9.939, 0.973, 8.838], [10.332, 7.982, 22.3], [5.358, 7.891, 18.373], [1.08, 10.241, 13.857], [6.831, 2.734, 22.303], [2.978, 3.253, 13.667], [1.584, 4.027, 22.674], [3.331, 1.258, 20.913], [1.502, 5.183, 19.039], [10.33, 9.233, 20.716], [3.332, 2.732, 22.3], [5.094, 1.064, 16.973], [10.175, 9.25, 18.642], [1.475, 8.038, 15.28], [1.437, 6.348, 16.806], [8.582, 1.588, 22.727], [3.331, 6.509, 20.915], [6.833, 6.508, 20.914], [8.58, 9.277, 22.675], [8.582, 5.396, 21.202], [5.2, 1.179, 15.025], [10.332, 6.511, 20.911], [1.58, 1.586, 22.725], [1.762, 1.119, 17.373], [0.245, 6.721, 12.817], [1.608, 5.547, 14.88], [10.317, 3.842, 18.484], [3.332, 7.982, 22.302], [5.081, 1.586, 22.726], [2.418, 1.667, 15.552], [3.389, 10.188, 17.034], [10.331, 1.26, 20.914], [0.271, 2.606, 16.531], [4.918, 4.954, 18.878], [5.082, 6.836, 22.727], [2.194, 6.872, 13.575], [6.831, 9.232, 20.718], [10.331, 3.983, 20.72], [0.413, 10.153, 16.611], [7.005, 9.165, 18.56], [7.709, 9.556, 15.32], [6.833, 7.981, 22.301], [0.114, 7.624, 17.613], [1.722, 8.467, 12.001], [5.077, 4.027, 22.675], [8.578, 4.028, 22.677], [8.589, 7.945, 19.13], [6.832, 1.259, 20.915], [5.152, 10.358, 19.064], [8.584, 6.836, 22.727], [5.081, 0.146, 21.202], [7.044, 5.469, 17.206], [3.569, 2.026, 18.002], [3.331, 3.982, 20.717], [3.068, 3.822, 18.631], [6.968, 3.975, 18.535], [1.58, 0.147, 21.199], [8.693, 5.131, 19.152], [5.081, 5.397, 21.202], [5.081, 9.276, 22.675], [8.58, 0.148, 21.202], [6.831, 3.981, 20.719], [10.215, 5.185, 16.954], [3.561, 9.027, 18.592], [1.58, 9.277, 22.673], [9.494, 8.857, 14.782], [8.594, 2.857, 17.999], [3.332, 9.231, 20.717], [10.332, 2.732, 22.303], [1.612, 3.516, 15.022], [1.581, 5.397, 21.202], [1.58, 6.836, 22.727], [6.025, 2.764, 17.351], [8.632, 10.484, 19.029], [2.633, 4.471, 16.785], [4.074, 7.438, 14.147], [8.768, 6.603, 17.646], [8.739, 2.761, 15.683], [1.584, 10.145, 19.01], [2.954, 7.291, 17.743], [5.028, 6.288, 17.053], [3.63, 1.498, 14.008], [8.466, 0.883, 15.044]]}, "structure_after_r2SCAN": {"cell_angstrom": [10.5, 10.5, 28.0], "elements": "O O Si O O O O O O O Si O O O Si Si O O Si Si O O Si Si O O Si O Si Si O Si Si Si Si Si O Si Si O Si O Si O O O O O Si O O O O O O Si O O O O O O O Si O O Si O O O O O Hf O O Hf O O O O O Hf Hf Hf O Hf O O O O Hf O O O Hf O O Hf Hf O O O O O O O Hf O O O Hf Hf Hf O O O O O O O O Hf O O O Hf Hf Hf O Hf O Hf O O Hf O O O O Hf Hf Hf O O O O O Sc Bi O O Bi Sc O", "tags": "0101110100101101000010010111110001110000000001010000111101111101111110002112122122111122222122111122112112122111211221212211211212222112112212211111111111", "positions_angstrom": [[8.918, 8.432, 8.452], [3.164, 0.157, 12.304], [9.775, 1.052, 7.218], [7.754, 10.069, 10.242], [9.76, 8.471, 10.916], [5.503, 0.633, 11.156], [4.837, 8.443, 8.05], [10.466, 3.203, 13.732], [6.283, 1.078, 8.666], [0.777, 1.049, 6.631], [5.372, 7.829, 13.229], [5.702, 6.305, 5.621], [0.9, 0.088, 10.983], [5.004, 6.685, 10.058], [7.134, 6.383, 6.494], [1.605, 10.029, 12.294], [3.78, 4.45, 5.366], [2.109, 9.531, 5.506], [1.842, 8.138, 6.347], [5.511, 2.351, 8.02], [6.447, 8.706, 14.014], [2.535, 3.349, 7.32], [4.111, 5.93, 6.017], [7.941, 3.837, 10.49], [6.579, 3.515, 7.797], [6.782, 10.317, 16.852], [0.419, 1.341, 10.088], [2.941, 5.924, 11.907], [0.418, 7.484, 11.407], [8.443, 8.606, 9.989], [4.159, 5.885, 7.641], [8.142, 3.76, 7.519], [2.794, 3.078, 8.889], [0.499, 9.262, 15.091], [1.948, 5.301, 10.819], [10.262, 3.49, 12.151], [8.94, 2.442, 6.919], [2.239, 0.499, 6.204], [9.228, 8.556, 6.861], [8.087, 7.658, 6.092], [5.133, 6.892, 8.484], [8.111, 5.044, 6.494], [3.501, 2.99, 6.056], [4.367, 2.756, 9.089], [4.866, 2.257, 6.546], [10.126, 2.175, 11.194], [2.849, 6.98, 5.698], [6.688, 4.834, 10.61], [3.508, 9.333, 8.379], [3.264, 0.193, 7.485], [6.653, 6.576, 8.036], [2.259, 8.384, 7.916], [7.458, 7.438, 10.485], [0.992, 6.521, 10.234], [1.036, 4.223, 11.576], [4.334, 10.036, 11.283], [0.204, 7.961, 6.404], [2.594, 4.513, 9.589], [7.445, 2.288, 10.635], [6.063, 6.53, 12.527], [4.856, 8.71, 11.948], [7.769, 8.075, 16.697], [8.663, 4.085, 9.03], [6.806, 0.879, 10.191], [3.548, 9.77, 9.912], [8.872, 4.238, 11.759], [6.332, 6.364, 10.952], [1.769, 2.005, 9.5], [1.429, 2.452, 18.737], [9.102, 10.183, 6.609], [2.8, 1.732, 5.273], [9.939, 0.973, 8.838], [10.405, 7.873, 22.192], [5.421, 7.795, 18.29], [1.066, 10.215, 13.797], [6.904, 2.625, 22.194], [3.023, 3.259, 13.578], [1.657, 3.918, 22.566], [3.404, 1.15, 20.804], [1.573, 5.093, 18.916], [10.403, 9.124, 20.608], [3.405, 2.624, 22.192], [5.164, 0.985, 16.861], [10.24, 9.159, 18.546], [1.533, 8.006, 15.201], [1.505, 6.271, 16.743], [8.655, 1.479, 22.618], [3.404, 6.401, 20.806], [6.906, 6.4, 20.806], [8.653, 9.168, 22.566], [8.655, 5.288, 21.093], [5.291, 1.181, 14.92], [10.406, 6.402, 20.802], [1.654, 1.477, 22.616], [1.84, 1.039, 17.264], [0.272, 6.695, 12.77], [1.682, 5.498, 14.809], [10.388, 3.747, 18.391], [3.405, 7.874, 22.193], [5.154, 1.478, 22.618], [2.505, 1.611, 15.446], [3.464, 10.098, 16.91], [10.404, 1.151, 20.806], [0.341, 2.521, 16.438], [4.993, 4.863, 18.778], [5.155, 6.728, 22.618], [2.227, 6.842, 13.527], [6.904, 9.123, 20.61], [10.404, 3.875, 20.612], [0.458, 10.084, 16.526], [7.066, 9.075, 18.451], [7.767, 9.488, 15.23], [6.906, 7.873, 22.193], [0.174, 7.537, 17.518], [1.742, 8.451, 11.948], [5.15, 3.918, 22.567], [8.651, 3.92, 22.568], [8.652, 7.849, 19.016], [6.905, 1.151, 20.806], [5.219, 10.264, 18.951], [8.657, 6.727, 22.618], [5.154, 0.037, 21.093], [7.116, 5.372, 17.109], [3.638, 1.933, 17.898], [3.404, 3.874, 20.608], [3.148, 3.723, 18.531], [7.051, 3.884, 18.444], [1.653, 0.038, 21.091], [8.776, 5.037, 19.042], [5.154, 5.288, 21.094], [5.154, 9.168, 22.566], [8.653, 0.039, 21.093], [6.904, 3.873, 20.61], [10.291, 5.084, 16.846], [3.625, 8.955, 18.483], [1.653, 9.168, 22.564], [9.541, 8.757, 14.7], [8.667, 2.758, 17.897], [3.405, 9.122, 20.609], [10.405, 2.624, 22.194], [1.684, 3.471, 14.96], [1.654, 5.288, 21.094], [1.653, 6.728, 22.618], [6.097, 2.674, 17.278], [8.7, 10.386, 18.914], [2.734, 4.395, 16.687], [4.107, 7.406, 14.118], [8.835, 6.51, 17.522], [8.805, 2.678, 15.606], [1.666, 10.058, 18.901], [3.036, 7.214, 17.639], [5.102, 6.193, 16.965], [3.728, 1.516, 13.908], [8.566, 0.797, 14.959]]}, "run_times": ["melt and quench of 2 cells with the learned potential PET-MAD, 64 runs (154 atoms): 2,175 to 4,203 s each on 4 vCPUs (AMD EPYC, Intel Xeon).", "r²SCAN relaxation, 128 runs (154 atoms): 75 to 1,168 s each on 16 vCPUs (AMD EPYC, Intel Xeon).", "HSE06 single point, 4 runs (154 atoms): 345 to 671 s each on 16 vCPUs (AMD EPYC, Intel Xeon)."]}